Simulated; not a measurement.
{"formula": "LaZnIn3", "space_group": "I4mm", "property": "electric field gradients and quadrupole couplings", "method": {"name": "r²SCAN", "program": "dft", "known_error": "In our tests on 74 crystals, 83 quadrupole couplings of various elements lay typically 10% from the measured ones, and within 25% four times in five, though small ones can be far off."}, "notes": ["The gradients are for atoms at rest. Vzz is the tensor's principal value of largest size. A coupling is the size of eQVzz/h, for the isotope's tabulated quadrupole moment Q (Stone, IAEA, INDC(NDS)-0833, 2021). A site's number counts its element's sites in the structure's order.", "Spin–orbit coupling is left out, which can move the gradients at and beside In. In our tests it moved some heavy elements' by next to nothing, and Bi's in Bi₂Se₃ by over half."], "caution": "Some of these results are doubtful; see the notes after them.", "values": {"sites": {"La": {"Vzz_1e21_V_per_m2": 4.35, "asymmetry": 0.0, "isotope": "139La", "quadrupole_coupling_size_MHz": 21.7, "highest_NQR_line_MHz": 4.64}, "Zn": {"Vzz_1e21_V_per_m2": -0.32, "asymmetry": 0.0, "isotope": "67Zn", "quadrupole_coupling_size_MHz": 0.938, "highest_NQR_line_MHz": 0.282}, "In1": {"Vzz_1e21_V_per_m2": -2.57, "asymmetry": 0.0, "Vzz_axis": "along c (towards a neighbouring Zn)", "isotope": "115In", "quadrupole_coupling_size_MHz": 47.9, "highest_NQR_line_MHz": 7.99}, "In2": {"Vzz_1e21_V_per_m2": -9.55, "asymmetry": 0.54, "Vzz_axis": "along c", "isotope": "115In", "quadrupole_coupling_size_MHz": 178, "highest_NQR_line_MHz": 29.0}}}, "structure": {"cell": {"a": 4.652, "c": 11.523}, "sites": [["La", "2a", 0, 0, 0], ["Zn", "2a", 0, 0, 0.3833], ["In", "2a", 0, 0, 0.6045], ["In", "4b", 0, 0.5, 0.2603]], "relaxed_in": "r²SCAN", "starting_structure": "a guess, made by putting other elements into a known structure and scaling its cell"}, "ground_state": {"method": "r²SCAN", "program": "dft", "energy_above_hull_meV_per_atom": 30, "magnetic_order": "none"}, "notes_on_the_results": {"notes": ["By Löwdin's projections, In1's p orbital along the axis of Vzz holds 0.87 electrons, and the two across it 0.78 each on average; In2's p orbital along the axis of Vzz holds 0.89 electrons, and the two across it 0.72 each on average. These counts move charge from anions to cations, so they compare only between sites with like neighbours, and to about 0.03 electron. In our tests an imbalance of under 0.2 electron followed the gradient poorly.", "At La and Zn, a coarser mesh of k-points may change the gradient by up to a quarter, or by 0.04 × 10²¹ V/m² where it is small."]}, "run_times": {"this_property": ["r²SCAN single point with electric field gradients, 2 runs (5 atoms): 36 s (1,600 k-points) and 54 s (3,200 k-points) on 4 vCPUs (AMD EPYC).", "r²SCAN single point (5 atoms, 864 k-points): 22 s on 4 vCPUs (AMD EPYC).", "Together these used 7.5 vCPU-minutes."]}}